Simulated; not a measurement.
{"formula": "Y2Rh3GaSi4", "space_group": "P-4m2", "property": "optical response and colour of a metal", "method": {"name": "r²SCAN", "program": "dft", "known_error": "In our tests on 21 metals, its reflectance near 633 nm missed the measured one by 4 percentage points in the median, but by 19 to 28 in copper, TiN and AuAl₂, and in an earlier test by 38 in VN."}, "notes": ["The spectrum is that of independent particles, without local fields or spin–orbit coupling. The free electrons' damping isn't calculated, but taken as 0.1 eV. The transitions between bands are smeared by 0.1 eV, and their lifetimes, which would smooth peaks and dips, are left out.", "A reflectance is a flat surface's at normal incidence, and the colour is that of its mirror reflection in daylight. They and ε are means over polarisations. The film is free-standing and has that mean ε, and the sunlight is AM1.5G. The sphere is far smaller than the wavelength, and a value for a range is a mean over photon energy. The dip is the lowest clear local minimum from 390 to 750 nm, and its place is only rough.", "The lowest plasmon is taken as the first energy at which ε₁ rises through zero with an ε₂ under 2, or under 5 if that zero is sharp. The strongest peak of energy loss can lie far higher. Over 8 eV ε₁ often grazes zero, so the plasmon can be many eV wide, and another zero could have counted. Its energy hasn't been tested against measurement."], "values": {"unscreened_plasma_energy_of_free_electrons_eV": 4.58, "least_unscreened_plasma_energy_over_polarisations_eV": 2.76, "polarisation_of_plasmon_and_onset": "across c", "lowest_plasmon_eV": 17.74, "interband_onset_eV": null, "reflectance_percent": {"450 nm": 43, "550 nm": 40, "633 nm": 51, "650 nm": 52}, "permittivity_at_633_nm": {"ε1": -2.3, "ε2": 12}, "dip_in_reflectance": {"wavelength_nm": 550, "reflectance_percent": 40}, "interband_ε2": {"0.5 eV": 65, "0.75 eV": 41, "1 eV": 29, "1.25 eV": 23, "1.5 eV": 17, "2 eV": 12, "3 eV": 12, "5 eV": 8.4}, "plasmonic_quality_−ε1/ε2_at_633_nm": 0.18, "colour_CIELAB": {"L*": 71, "a*": 5, "b*": -1, "C*": 5}, "sunlight_absorbed_by_an_opaque_piece_percent": 42, "daylight_through_a_10_nm_film_percent": 36, "width_of_hyperbolic_range_eV": 0.0, "absorption_of_a_small_sphere_in_water_um2_per_um3": {"400 to 700 nm": 19, "700 to 1350 nm": 6.6}, "mean_interband_ε2_from_800_to_2500_nm": 32}, "structure": {"cell": {"a": 4.068, "c": 10.08}, "sites": [["Y", "2g", 0, 0.5, 0.2564], ["Rh", "1a", 0, 0, 0], ["Rh", "2g", 0, 0.5, 0.6232], ["Ga", "1b", 0.5, 0.5, 0], ["Si", "1c", 0.5, 0.5, 0.5], ["Si", "1d", 0, 0, 0.5], ["Si", "2g", 0, 0.5, 0.8556]], "relaxed_in": "r²SCAN", "starting_structure": "a calculated one from the Alexandria database"}, "ground_state": {"method": "r²SCAN", "program": "dft", "energy_above_hull_meV_per_atom": 73, "magnetic_order": "none"}, "notes_on_the_results": {"notes": ["The free electrons' plasma energy is 4.58 eV (5.3 across c and 2.8 along c). The plasmon is given for light polarised across c, where the crystal conducts best. That polarisation's ε₁ first rises through zero at 2.12 eV, but with an ε₂ of 8.4 that is too damped to count as a plasmon. The lowest zero that is sharp, or has little loss, is the plasmon at 17.74 eV.", "For light polarised across c, the ε₂ of the transitions between bands is already over 1 at 0.3 eV, the lowest energy that is looked at, so no onset is given. A clear window, in which it stays under 1 just above the plasmon, is looked for only where the plasmon lies under 5 eV.", "At 633 nm, depending on the polarisation, it reflects 50% across c and 53% along c, a contrast of 3 points.", "Between 0.5 and 5 eV, a small sphere of it in water absorbs with its most prominent peak at 2.08 eV, where its cross-section for each volume is 20 μm² per μm³ and ε is −0.83 + 8.6i for the polarisation that absorbs most. By 5 eV that cross-section has risen further, to 48. The sphere's plasmon needs ε₁ near −3.5 and a small ε₂.", "From 5.09 eV to 6.64 eV, ε₁ is negative for one polarisation and positive for another, and that is the widest of several such stretches. But to count as hyperbolic it has to be larger in size than ε₂ in both, and no such range is 0.05 eV wide. Within that stretch it comes nearest at 6.20 eV, where ε is 1.8 + 7.3i across c and −0.66 + 7.2i along c."]}, "run_times": {"this_property": ["r²SCAN single point with independent-particle optics (10 atoms, 384 k-points, 192-point k-mesh for the optics, 129 bands, k·p interpolation between the k-points): 63 s on 4 vCPUs (AMD EPYC)."]}}